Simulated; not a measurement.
{"fragment": "cyclo[CH(CH2CH3)CH2CH2CH2CH2]", "formula": "C7H14", "face": "Mo(110)", "about": "Part of a network of reactions for the thermal atomic layer deposition of Mo on itself. The slab was cut from the crystal at rev-vdW-DF2's lattice (a = 3.149 Å), and is 6.7 Å thick, with its lowest 50% of atoms held. In rev-vdW-DF2's tests of this slab with Cl, CO and an adatom, a finer k-mesh than the energies' moved an energy of adsorption by up to 0.03 eV (1.5%), a wider cell (where the site was the same) by 0.02 eV (0.8%), and more held layers by 0.02 eV (0.9%), where the percentages are of those energies' mean size. ", "method": "Plane-wave PAW DFT. rev-vdW-DF2 made the structures and vibrations, from starts that learned potentials proposed, and r²SCAN+rVV10, optB88-vdW and RPBE are single points on those structures. optB88-vdW is close kin to rev-vdW-DF2, so their agreement shows little, and RPBE has no dispersion, so it binds large fragments too weakly. A star marks what is adsorbed. Each fragment is alone in its cell on a clean face, where a film that grows is crowded and rough. Energies are electronic, with no zero-point energy unless they say so. The slab is Mo64, with its lowest 32 atoms held, in a cell of 1.12 nm² by 25 Å, with a dipole correction. Its k-mesh is 2×2 shifted for structures and 3×3 for energies, which are extrapolated from a Gaussian smearing of 0.2 eV. Each energy had a search for lower electronic states. rev-vdW-DF2's also tested for a magnet, and the other methods have spin only where it found one. Free molecules and solids were relaxed in rev-vdW-DF2 too, in cells and meshes of their own, and each method has one cutoff for them and the slab. Atoms count as bonded within 1.22 times the sum of their covalent radii plus 0.1 Å, and hollows of different stacking aren't told apart. Wavenumbers are with the slab held still, so by the reduced mass the stretch of a bond to one of its atoms is too low, by up to about half where that atom is much the lighter.", "search": "The learned potential PET-MAD relaxed 112 starts, which were made by docking it at random sites. It then tried 96 changes to the lowest. Another learned potential relaxed 144 more starts. DFT relaxed 5 of the proposed structures.", "known_errors": ["Against 9 binding energies of H, O and small molecules on Ru, Rh and Ir, derived from measurements, the mean absolute error was 0.33 eV (29% of the mean size) in rev-vdW-DF2, 0.49 (43%) in r²SCAN+rVV10, 0.33 (29%) in optB88-vdW and 0.29 (25%) in RPBE. In rev-vdW-DF2, all of them were too strong. RPBE's error is mostly that of NH₃ and two alkanes, which it binds too weakly or not at all. In rev-vdW-DF2, 7 differences between them of over 0.2 eV (0.61 on average) were 25% off, and 100% had the right sign. So rev-vdW-DF2 missed our pass mark (0.2 eV and 25%, with differences under 50% off and 85% right in sign). Trends between faces are barely tested. No measured case had a halogen, a precursor or a large ligand, or was on Mo or a compound.", "A random 75 early fragments were searched again, about three times as hard and from another seed. In rev-vdW-DF2 that found a state over 0.1 eV lower (3% of a mean formation energy) in 6 of them, by at most 0.8 eV. The larger ones among them had had about 50 to 65 starts on PET-MAD, where later ones have 112."], "adsorption_energy_eV": {"reaction": "cyclo[CH(CH2CH3)CH2CH2CH2CH2](g) → cyclo[CH(CH2CH3)CH2CH2CH2CH2]*", "rev-vdW-DF2": -0.77, "r²SCAN+rVV10": -0.9, "optB88-vdW": -0.87, "RPBE": 0.42, "range": "1.32 eV, 178% of their mean size (0.13 eV without RPBE)", "signs": "differ, but only by RPBE's"}, "formation_energy_eV": {"reaction": "7 CH4(g) → cyclo[CH(CH2CH3)CH2CH2CH2CH2]* + 7 H2(g)", "rev-vdW-DF2": 3.87, "r²SCAN+rVV10": 4.37, "optB88-vdW": 3.79, "RPBE": 6.09, "range": "2.30 eV, 51% of their mean size (0.58 eV without RPBE)", "signs": "agree"}, "desorption": {"about": "Whole, by detailed balance with an ideal gas, assuming that every collision sticks with no barrier, on 15 sites a nm². It may react sooner. The adsorbate's atoms vibrate harmonically on a rigid slab, with imaginary modes and those under 50 cm⁻¹ raised to that, which understates the entropy of what is loosely bound.", "°C": [200, 300, 400], "rev-vdW-DF2_zero_point_change_on_adsorbing_eV": -0.08, "free_energy_of_adsorption_at_10_Pa_eV": {"rev-vdW-DF2": [0.43, 0.69, 0.94], "r²SCAN+rVV10": [0.3, 0.56, 0.81], "optB88-vdW": [0.33, 0.59, 0.84]}, "log10_rate_constant_per_s": {"rev-vdW-DF2": [8.5, 9.9, 10.9], "r²SCAN+rVV10": [7.1, 8.8, 9.9], "optB88-vdW": [7.4, 9.0, 10.1], "range": [1.4, 1.1, 1.0]}, "unbound_at_this_structure_or_too_weakly_bound_for_a_rate_in": ["RPBE"]}, "in_rev-vdW-DF2": {"bonded": "no bond to the slab", "bonds_to_the_slab_Å": "none, and the nearest contact is 2.20 Å", "own_bonds_Å": {"C1–C5": 1.52, "C5–C8": 1.52, "C8–C10": 1.53, "C10–C13": 1.53, "C13–C16": 1.54, "C8–C19": 1.53, "C16–C19": 1.54}, "bader_charge_e": -0.1, "bader_charges_e": {"C1": 0.02, "C5": 0.05, "C8": 0.05, "C10": 0.03, "C13": 0.03, "C16": 0.03, "C19": 0.03}, "work_function_eV": {"clean": 4.84, "with_it": 4.09}, "largest_move_of_a_slab_atom_Å": 0.02, "wavenumbers_cm-1": "24 43 51 66 81 91 124 137 169 213 243 384 419 523 604 706 735 781 840 880 895 910 929 941 980 1018 1029 1080 1100 1137 1147 1161 1186 1202 1206 1243 1251 1264 1277 1309 1319 1338 1393 1403 1404 1415 1417 1434 1436 2562 2735 2756 2804 2881 2884 2912 2925 2940 2970 2974 2980 2996 3017", "poses_and_their_eV_above_it_on_the_structures_mesh": [["no bond to the slab", 0.0], ["no bond to the slab", 0.04], ["no bond to the slab", 0.06]], "structure_Å": "C1 0.00 0.00 3.58; H2 0.01 1.07 3.81; H3 0.76 -0.50 4.20; H4 0.34 -0.11 2.52; C5 -1.38 -0.61 3.76; H6 -2.13 -0.01 3.21; H7 -1.68 -0.55 4.83; C8 -1.50 -2.06 3.31; H9 -1.30 -2.07 2.19; C10 -0.50 -3.06 3.91; H11 -0.50 -2.95 5.01; H12 0.53 -2.92 3.55; C13 -1.08 -4.43 3.51; H14 -0.70 -4.70 2.50; H15 -0.76 -5.25 4.17; C16 -2.62 -4.24 3.46; H17 -3.13 -4.79 4.26; H18 -3.03 -4.64 2.51; C19 -2.86 -2.72 3.56; H20 -3.21 -2.44 4.57; H21 -3.63 -2.36 2.85"}, "run_times": ["a search for a fragment's poses with the learned potential PET-MAD (85 atoms): 502 s on 16 vCPUs (Intel Xeon).", "relaxations with a learned potential, and not DFT (85 atoms): 22 s on one shared H100.", "rev-vdW-DF2 relaxation of a slab, 6 runs (64 to 85 atoms): 29 to 755 s each on 16 vCPUs (AMD EPYC, Intel Xeon).", "rev-vdW-DF2 single point on a slab, with a search for lower electronic states, 3 runs (64 to 85 atoms): 20 to 390 s each on 16 vCPUs (AMD EPYC).", "r²SCAN+rVV10 single point on a slab, with a search for lower electronic states, 2 runs (64 to 85 atoms): 166 to 190 s each on 16 vCPUs (AMD EPYC).", "optB88-vdW single point on a slab, with a search for lower electronic states, 2 runs (64 to 85 atoms): 41 to 55 s each on 16 vCPUs (AMD EPYC).", "RPBE single point on a slab, with a search for lower electronic states, 2 runs (64 to 85 atoms): 45 to 59 s each on 16 vCPUs (AMD EPYC, Intel Xeon).", "rev-vdW-DF2 force constants of an adsorbate by finite differences in the DFT code, 4 runs (85 atoms): 534 to 1,093 s each on 16 vCPUs (AMD EPYC, Intel Xeon)."]}